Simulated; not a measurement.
{"formula": "CoNi7Si8", "space_group": "P-1", "property": "plasma frequency and Fermi velocity", "method": {"name": "r²SCAN", "program": "The DFT code and BoltzTraP2 26.3.1", "known_error": "In our tests on 28 metals, its plasma frequencies missed the measured ones by 13% in the median and were mostly too high, most of all in the magnets Fe and FeSn, at 1.7 and 2.6 times the measured."}, "notes": ["BoltzTraP2 interpolated the bands from 12974 irreducible k-points. The sums over the Fermi surface are at 300 K, without spin–orbit coupling. The plasma frequency is Drude's, unscreened. All electrons are taken to have one mean free path λ, which isn't calculated. Correlations that make electrons heavier are left out.", "The remaining notes are on the crystal's structure and ground state.", "r²SCAN puts the magnetic metals Cr, Fe and Co too low in energy beside many of their compounds, so one that has been made can seem unstable, most of all where that element is among its competing phases."], "values": {"plasma_frequency_eV": 3.87, "rms_fermi_velocity_1e5_m_per_s": 5.23, "resistivity_times_mean_free_path_1e-16_ohm_m2": 18.6, "lowest_plasma_frequency_eV": 3.55, "highest_plasma_frequency_eV": 4.3, "resistivity_times_mean_free_path_along_best_axis_1e-16_ohm_m2": 16.6, "resistivity_times_mean_free_path_along_worst_axis_1e-16_ohm_m2": 20.2}, "structure": {"cell": {"a": 7.584, "b": 7.594, "c": 8.358, "alpha": 114.41, "beta": 114.36, "gamma": 95.2}, "sites": [["Co", "2i", 0.0947, 0.2865, 0.374], ["Ni", "2i", 0.0367, 0.3459, 0.8735], ["Ni", "2i", 0.1533, 0.9639, 0.1242], ["Ni", "2i", 0.2126, 0.9029, 0.6225], ["Ni", "2i", 0.2856, 0.5969, 0.3752], ["Ni", "2i", 0.3476, 0.5366, 0.8774], ["Ni", "2i", 0.4047, 0.2145, 0.6269], ["Ni", "2i", 0.4658, 0.1552, 0.1263], ["Si", "2i", 0.0152, 0.4361, 0.6228], ["Si", "2i", 0.0686, 0.9912, 0.3747], ["Si", "2i", 0.1823, 0.265, 0.1284], ["Si", "2i", 0.2335, 0.8173, 0.873], ["Si", "2i", 0.262, 0.6828, 0.1252], ["Si", "2i", 0.3176, 0.2359, 0.8755], ["Si", "2i", 0.4259, 0.51, 0.6218], ["Si", "2i", 0.4865, 0.0684, 0.3751]], "relaxed_in": "r²SCAN", "starting_structure": "an ordered model of a disordered alloy, made by putting other elements into a structure from the Materials Project or the Crystallography Open Database and relaxing it with the learned potential PET-OMat"}, "ground_state": {"method": "r²SCAN", "program": "dft", "energy_above_hull_meV_per_atom": 2, "magnetic_order": "none"}, "notes_on_the_results": {"notes": ["The plasma frequency is 4.30 eV at 3° from the normal to the ab plane, 3.71 at 34° from b and 3.55 at 39° from a, with a root mean square of 3.87.", "The resistivity times λ is 16.6 × 10⁻¹⁶ Ω m² at 2° from the normal to the ab plane, 19.5 at 10° from b and 20.2 at 5° from a, with a harmonic mean of 18.6."]}, "run_times": {"this_property": ["r²SCAN single point with band energies, 54 runs (32 atoms, 150 k-points): from 58 s (bands at 112 k-points) to 1.9 min (bands at 481 k-points) on 16 vCPUs (AMD EPYC), summing to 83 min.", "BoltzTraP2, band interpolation and Boltzmann transport, 4 runs (32 atoms, 9 bands): from 3 s (112 irreducible k-points) to 19 s (2,168 irreducible k-points) on 4 vCPUs (Intel Xeon), summing to 32 s.", "BoltzTraP2, band interpolation and Boltzmann transport, 2 runs (32 atoms, 9 bands): 77 s (6,340 irreducible k-points) and 7.6 min (12,974 irreducible k-points) on 32 vCPUs (Intel Xeon).", "Together these used 27 vCPU-hours."]}}